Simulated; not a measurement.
{"formula": "Sr3Mn2IrO9", "space_group": "P-3m1", "property": "plasma frequency and Fermi velocity", "method": {"name": "r²SCAN+U (U = 1.7 eV on Mn)", "program": "The DFT code and BoltzTraP2 26.3.1", "known_error": "In our tests on 28 metals, its plasma frequencies missed the measured ones by 13% in the median and were mostly too high, most of all in the magnets Fe and FeSn, at 1.7 and 2.6 times the measured."}, "notes": ["BoltzTraP2 interpolated the bands from 131 irreducible k-points. The sums over the Fermi surface are at 300 K, without spin–orbit coupling. The plasma frequency is Drude's, unscreened. All electrons are taken to have one mean free path λ, which isn't calculated. Correlations that make electrons heavier are left out.", "These figures depend on the U, and this method can leave a real Mott insulator metallic.", "These are the figures of the magnetic order that is given, and can change much with that order.", "The remaining notes are on the crystal's structure and ground state.", "The magnetic orders were compared without spin–orbit coupling, which is strong on Ir, and can change which is lowest.", "r²SCAN+U can choose the wrong magnetic order, or give one to a crystal that really has none."], "caution": "The crystal's structure or ground state is in some doubt; see the notes after the results.", "values": {"plasma_frequency_eV": 1.79, "rms_fermi_velocity_1e5_m_per_s": 2.2, "resistivity_times_mean_free_path_1e-16_ohm_m2": 40.4, "lowest_plasma_frequency_eV": 1.37, "highest_plasma_frequency_eV": 1.97, "resistivity_times_mean_free_path_along_best_axis_1e-16_ohm_m2": 33.2, "resistivity_times_mean_free_path_along_worst_axis_1e-16_ohm_m2": 71.2, "spin_polarisation_of_current_percent": 100}, "structure": {"cell": {"a": 5.53, "c": 6.795}, "sites": [["Sr", "1a", 0, 0, 0], ["Sr", "2d", "1/3", "2/3", 0.3253], ["Mn", "2d", "1/3", "2/3", 0.8424], ["Ir", "1b", 0, 0, 0.5], ["O", "3e", 0.5, 0, 0], ["O", "6i", 0.165, 0.835, 0.6631]], "relaxed_in": "r²SCAN+U (U = 1.7 eV on Mn)", "starting_structure": "a calculated one from the Alexandria database"}, "ground_state": {"method": "r²SCAN+U", "program": "dft", "energy_above_hull_meV_per_atom": 27, "magnetic_order": "ferrimagnetic", "kind_of_order_is_decided_in_this_method": false}, "notes_on_the_results": {"notes": ["The plasma frequency is 1.97 eV in the ab plane and 1.37 along c, with a root mean square of 1.79.", "The resistivity times λ is 33.2 × 10⁻¹⁶ Ω m² in the ab plane and 71.2 along c, with a harmonic mean of 40.4.", "The mean plasma frequency is 1.79 eV for the majority spin and 0.00 eV for the minority spin, which add in squares. In these sums the two spins have 0.31 and 0.00 states per eV and atom. With one relaxation time, the current's spin polarisation is 100%, in favour of the majority spin.", "The remaining notes are on the crystal's structure and ground state.", "The Mn and Ir ions lie on a symmetry axis and, by a rough count from the net moment, may have their d level partly filled, and only parallel spins, which gained nothing by it, were started from a Jahn–Teller distortion that alternates from ion to ion. So r²SCAN+U could have missed a gap that needs such a distortion, or an order of the orbitals or charges.", "The crystal comes out as a metal with its U, which suits insulators: a U favours moments, and an order of charges or orbitals that would open a gap can be missed."]}, "run_times": {"this_property": ["r²SCAN+U single point with band energies, 3 runs (15 atoms, 486 k-points, spin-polarised): from 18 s (bands at 131 k-points) to 41 s (bands at 320 k-points) on 16 vCPUs (AMD EPYC), summing to 80 s.", "BoltzTraP2, band interpolation and Boltzmann transport, 2 runs (15 atoms, 6 bands): 3 s (60 irreducible k-points) and 3 s (131 irreducible k-points) on 4 vCPUs (Intel Xeon).", "Together these used 22 vCPU-minutes."]}}